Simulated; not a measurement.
{"formula": "C14H10BrN3", "space_group": "Cc", "property": "electric field gradients and quadrupole couplings", "method": {"name": "r²SCAN+rVV10", "program": "dft", "known_error": "In our tests on 74 crystals, 83 quadrupole couplings of various elements lay typically 10% from the measured ones, and within 25% four times in five, though small ones can be far off."}, "notes": ["The gradients are for atoms at rest. Vzz is the tensor's principal value of largest size. A coupling is the size of eQVzz/h, for the isotope's tabulated quadrupole moment Q (Stone, IAEA, INDC(NDS)-0833, 2021). A site's number counts its element's sites in the structure's order.", "Our tests had no ²H, and no ¹⁴N in a molecule. Where water or a CH₃, NH₃ or NH₄ group turns, a measured coupling is an average, and can be far smaller."], "caution": "The crystal's structure or ground state is in some doubt; see the notes after the results.", "structure": {"cell": {"a": 4.4, "b": 19.758, "c": 14.025, "beta": 91.14}, "sites": [["C", "4a", 0, 0.0047, 0], ["C", "4a", 0.0062, 0.2438, 0.4001], ["C", "4a", 0.1501, 0.0892, 0.1503], ["C", "4a", 0.1667, 0.341, 0.1223], ["C", "4a", 0.1952, 0.273, 0.7566], ["C", "4a", 0.2018, 0.1632, 0.8338], ["C", "4a", 0.2033, 0.0188, 0.5708], ["C", "4a", 0.2716, 0.0247, 0.1473], ["C", "4a", 0.3008, 0.2306, 0.8301], ["C", "4a", 0.3762, 0.4309, 0.5036], ["C", "4a", 0.3888, 0.3188, 0.1926], ["C", "4a", 0.4542, 0.3877, 0.5782], ["C", "4a", 0.4942, 0.2519, 0.1885], ["C", "4a", 0.4974, 0.361, 0.2664], ["H", "4a", 0.0977, 0.3059, 0.066], ["H", "4a", 0.2122, 0.1217, 0.2098], ["H", "4a", 0.2223, 0.4146, 0.447], ["H", "4a", 0.2706, 0.3252, 0.7538], ["H", "4a", 0.2834, 0.1306, 0.8909], ["H", "4a", 0.2678, 0.1152, 0.5135], ["H", "4a", 0.3621, 0.3368, 0.5791], ["H", "4a", 0.4265, 0.0068, 0.2027], ["H", "4a", 0.4128, 0.2194, 0.1311], ["H", "4a", 0.42, 0.4131, 0.2692], ["N", "4a", 0.0474, 0.4005, 0.1294], ["N", "4a", 0.173, 0.2217, 0.457], ["N", "4a", 0.3355, 0.0818, 0.5652], ["Br", "4a", 0.3955, 0.4486, 0.8939]], "relaxed_in": "r²SCAN+rVV10", "starting_structure": "a measured one from the Crystallography Open Database"}, "values": {"sites": {"C1": {"Vzz_1e21_V_per_m2": 3.45, "asymmetry": 0.66}, "C2": {"Vzz_1e21_V_per_m2": -3.84, "asymmetry": 0.1}, "C3": {"Vzz_1e21_V_per_m2": 2.9, "asymmetry": 0.17}, "C4": {"Vzz_1e21_V_per_m2": 1.69, "asymmetry": 0.69}, "C5": {"Vzz_1e21_V_per_m2": 2.88, "asymmetry": 0.27}, "C6": {"Vzz_1e21_V_per_m2": 3.0, "asymmetry": 0.29}, "C7": {"Vzz_1e21_V_per_m2": -2.37, "asymmetry": 0.27}, "C8": {"Vzz_1e21_V_per_m2": 2.18, "asymmetry": 0.53}, "C9": {"Vzz_1e21_V_per_m2": -1.84, "asymmetry": 0.03}, "C10": {"Vzz_1e21_V_per_m2": 2.48, "asymmetry": 0.32}, "C11": {"Vzz_1e21_V_per_m2": 3.18, "asymmetry": 0.17}, "C12": {"Vzz_1e21_V_per_m2": 2.28, "asymmetry": 0.15}, "C13": {"Vzz_1e21_V_per_m2": 2.79, "asymmetry": 0.12}, "C14": {"Vzz_1e21_V_per_m2": 2.89, "asymmetry": 0.11}, "H1": {"Vzz_1e21_V_per_m2": 2.66, "asymmetry": 0.11, "isotope": "2H", "quadrupole_coupling_size_MHz": 0.184, "highest_NQR_line_MHz": 0.143}, "H2": {"Vzz_1e21_V_per_m2": 2.88, "asymmetry": 0.06, "isotope": "2H", "quadrupole_coupling_size_MHz": 0.199, "highest_NQR_line_MHz": 0.152}, "H3": {"Vzz_1e21_V_per_m2": 2.92, "asymmetry": 0.07, "isotope": "2H", "quadrupole_coupling_size_MHz": 0.202, "highest_NQR_line_MHz": 0.155}, "H4": {"Vzz_1e21_V_per_m2": 2.88, "asymmetry": 0.06, "isotope": "2H", "quadrupole_coupling_size_MHz": 0.199, "highest_NQR_line_MHz": 0.153}, "H5": {"Vzz_1e21_V_per_m2": 2.89, "asymmetry": 0.07, "isotope": "2H", "quadrupole_coupling_size_MHz": 0.2, "highest_NQR_line_MHz": 0.153}, "H6": {"Vzz_1e21_V_per_m2": 3.24, "asymmetry": 0.22, "isotope": "2H", "quadrupole_coupling_size_MHz": 0.224, "highest_NQR_line_MHz": 0.18}, "H7": {"Vzz_1e21_V_per_m2": 2.88, "asymmetry": 0.07, "isotope": "2H", "quadrupole_coupling_size_MHz": 0.199, "highest_NQR_line_MHz": 0.153}, "H8": {"Vzz_1e21_V_per_m2": 2.89, "asymmetry": 0.06, "isotope": "2H", "quadrupole_coupling_size_MHz": 0.2, "highest_NQR_line_MHz": 0.153}, "H9": {"Vzz_1e21_V_per_m2": 2.85, "asymmetry": 0.07, "isotope": "2H", "quadrupole_coupling_size_MHz": 0.197, "highest_NQR_line_MHz": 0.151}, "H10": {"Vzz_1e21_V_per_m2": 2.84, "asymmetry": 0.05, "isotope": "2H", "quadrupole_coupling_size_MHz": 0.196, "highest_NQR_line_MHz": 0.15}, "N1": {"Vzz_1e21_V_per_m2": -11.5, "asymmetry": 0.17, "isotope": "14N", "quadrupole_coupling_size_MHz": 5.67, "highest_NQR_line_MHz": 4.5}, "N2": {"Vzz_1e21_V_per_m2": -7.55, "asymmetry": 0.23, "isotope": "14N", "quadrupole_coupling_size_MHz": 3.73, "highest_NQR_line_MHz": 3.01}, "N3": {"Vzz_1e21_V_per_m2": -9.44, "asymmetry": 0.46, "isotope": "14N", "quadrupole_coupling_size_MHz": 4.67, "highest_NQR_line_MHz": 4.04}, "Br": {"Vzz_1e21_V_per_m2": 73.6, "asymmetry": 0.06, "Vzz_axis": "towards a neighbouring C", "isotope": "79Br", "quadrupole_coupling_size_MHz": 549, "highest_NQR_line_MHz": 275}}}, "ground_state": {"method": "r²SCAN+rVV10", "program": "dft", "energy_above_hull_meV_per_atom": 315, "magnetic_order": "none"}, "notes_on_the_results": {"notes": ["Among the atoms of Br, Vzz lies along 2 different directions.", "By Löwdin's projections, Br's p orbital along the axis of Vzz holds 1.21 electrons, and the two across it 1.94 each on average. These counts move charge from anions to cations, so they compare only between sites with like neighbours, and to about 0.03 electron. In our tests such counts followed large changes of a gradient, but not always those of about 10%.", "The remaining notes are on the crystal's structure and ground state.", "In our tests on crystals of molecules, so narrow a gap in r²SCAN+rVV10 was typically 25 to 40% narrower than HSE06's, which may itself be too narrow."]}, "run_times": {"this_property": ["r²SCAN+rVV10 single point with electric field gradients (56 atoms, 80 k-points): 36 s on 16 vCPUs (AMD EPYC).", "r²SCAN+rVV10 single point (56 atoms, 80 k-points): 63 s on 16 vCPUs (AMD EPYC).", "Together these used 26 vCPU-minutes."]}}